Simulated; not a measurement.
{"formula": "Sr2Cu(HSeO3)2(SeO3)2", "space_group": "P-1", "property": "orbital make-up of the electronic states", "method": {"name": "r²SCAN+U (U = 3 eV on Cu), with Löwdin's projections of the states", "program": "our DFT code", "known_error": "In our tests on eleven compounds of Cr to Ni, VASP's U, which acts on other orbitals than our DFT code's, gave the d states 1 to 9 points more of the valence edge, in one made the lowest empty state another band's, and moved the d states' centre up by up to 0.4 eV and the anion's p down by up to 0.6 in the five where those were compared, while another choice of orbitals often changes a share by 10 to 60% of itself."}, "notes": ["Our DFT code projects the states on free atoms' orbitals, made orthogonal by Löwdin's method, and our own script averages over energy, so counts and shares are approximate.", "A shell's centre is the mean energy of the middle 80% of its filled states, over all its element's atoms, and its marks are the means around their 10% and 90% points. Its count includes its share of the bonds, so a formally empty shell has one too.", "What a shell has below the lowest energy that is counted, as in the 2s bands of N, O and F, is left out, so its count can be short.", "Energies are from the valence-band top, and states are counted down to −12 eV. A shell may have gaps between its marks, so its centre is a mean and needn't be a level. Weight in a distant band can pull a mark far out, and the centre too.", "The U lowers the filled states of the shell that it acts on and raises the empty ones, so these figures depend on its size.", "The shares of the highest filled and the lowest empty state are means over any states that are degenerate with them. Those within 0.3 eV can differ, since a flatter band nearby can outweigh that state.", "The rest of the states lies in shells that aren't named, such as most elements' outer s, or in no orbital, as between the atoms. Most metals' empty p shells aren't projected on, so their neighbours' counts and shares take in part of that weight.", "The empty d shell of Sr is projected on for the shares, and not for the counts.", "The d shell of Sr is wide enough to take in part of the neighbours' states, so its weight in the filled states can be too high.", "These states are calculated without spin–orbit coupling, which would split Se 4p.", "The remaining notes are on the crystal's structure and ground state.", "In our tests on ten oxides and oxychlorides of divalent Cu, the gap in r²SCAN with a U missed measured ones by 0.4 eV on average, and was from 1.0 too narrow to 0.4 too wide.", "r²SCAN+U can choose the wrong magnetic order, or give one to a crystal that really has none."], "caution": "The crystal's structure or ground state is in some doubt; see the notes after the results.", "structure": {"cell": {"a": 5.277, "b": 6.988, "c": 9.129, "alpha": 67.13, "beta": 75.51, "gamma": 80.35}, "sites": [["Sr", "2i", 0.1692, 0.192, 0.559], ["Cu", "1a", 0, 0, 0], ["H", "2i", 0.37, 0.5948, 0.2422], ["Se", "2i", 0.1956, 0.5479, 0.7789], ["Se", "2i", 0.3999, 0.0325, 0.1856], ["O", "2i", 0.1265, 0.532, 0.6154], ["O", "2i", 0.1322, 0.7973, 0.757], ["O", "2i", 0.2045, 0.8663, 0.1707], ["O", "2i", 0.3059, 0.1146, 0.8374], ["O", "2i", 0.3357, 0.9614, 0.3884], ["O", "2i", 0.4468, 0.4497, 0.2789]], "relaxed_in": "r²SCAN+U (U = 3 eV on Cu)", "starting_structure": "a calculated one from the Materials Project"}, "values": {"filled_shells": {"Cu 3d": {"electrons_per_atom": 9.2, "centre_eV": -3.23, "lower_mark_eV": -5.4, "upper_mark_eV": -1.5}, "H 1s": {"electrons_per_atom": 0.3, "centre_eV": -6.61, "lower_mark_eV": -9.8, "upper_mark_eV": -3.1}, "Se 4p": {"electrons_per_atom": 2.1, "centre_eV": -4.67, "lower_mark_eV": -7.0, "upper_mark_eV": -1.2}, "O 2p": {"electrons_per_atom": 5.0, "centre_eV": -2.61, "lower_mark_eV": -6.2, "upper_mark_eV": -0.6}}, "shares_within_0.3_eV_of_the_valence_band_top_percent": {"O 2p": 76, "Se 4p": 8, "Cu 3d": 5, "Sr 4d": 1, "the rest": 9}, "shares_within_0.3_eV_of_the_conduction_band_bottom_percent": {"Cu 3d": 64, "O 2p": 29, "Se 4p": 1, "the rest": 5}, "shares_of_the_highest_filled_state_percent": {"O 2p": 76, "Se 4p": 7, "Cu 3d": 6, "the rest": 10}, "shares_of_the_lowest_empty_state_percent": {"Cu 3d": 65, "O 2p": 28, "Se 4p": 1, "the rest": 6}}, "ground_state": {"method": "r²SCAN+U", "program": "our DFT code", "energy_above_hull_meV_per_atom": 0, "magnetic_order": "antiferromagnetic"}, "notes_on_the_results": {"notes": ["The remaining notes are on the crystal's structure and ground state.", "Learned potentials relaxed some other structures of this formula and put them higher, and DFT didn't calculate them, so one may still be lower.", "The electrons with a U may settle in several states, and this is the lowest that a search found in this cell."]}, "run_times": {"this_property": ["Our DFT code, r²SCAN+U single point with density of states, 2 runs (42 atoms, 36 k-points, 378-point k-mesh for the density of states, spin-polarised): 3.6 to 4.0 min each on 16 vCPUs (AMD EPYC).", "Of these, the runs added for the analysis of the shells (methods run: r²SCAN+U) used 58 vCPU-minutes.", "Of these, the runs added for the analysis of the band edges (methods run: r²SCAN+U) used 64 vCPU-minutes.", "A calculation may also rest on runs that weren't added for it."]}}